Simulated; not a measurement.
{"formula": "Rb3AuTe", "space_group": "P2_1/m", "property": "orbital make-up of the electronic states", "method": {"name": "r²SCAN+rVV10, with Löwdin's projections of the states", "program": "our DFT code", "known_error": "In our tests on 61 crystals, our DFT code and VASP agreed within 0.05 eV on a centre and 1 point on a share nine times in ten, but another choice of orbitals often changes a share by 10 to 60% of itself, and typically moves a centre by 0.1 eV, or by 0.3 for an early metal's d and 0.7 for a metal's p."}, "notes": ["Our DFT code projects the states on free atoms' orbitals, made orthogonal by Löwdin's method, and our own script averages over energy, so counts and shares are approximate.", "A shell's centre is the mean energy of the middle 80% of its filled states, over all its element's atoms, and its marks are the means around their 10% and 90% points. Its count includes its share of the bonds, so a formally empty shell has one too.", "Energies are from the valence-band top, and states are counted down to −12 eV, or −17 for Rb 4p, Te 5s and Te 5p. A shell may have gaps between its marks, so its centre is a mean and needn't be a level. Weight in a distant band can pull a mark far out, and the centre too.", "The shares of the highest filled and the lowest empty state are means over any states that are degenerate with them. Those within 0.3 eV can differ, since a flatter band nearby can outweigh that state.", "These states are calculated without spin–orbit coupling, which would split Au 5d, Rb 4p and Te 5p.", "The remaining notes are on the crystal's structure and ground state.", "Without spin–orbit coupling, a narrow gap in r²SCAN+rVV10 of a compound of Sb, Te, Hg or Tl can be too wide as well as too narrow."], "caution": "Some of these results are doubtful; see the notes after them.", "structure": {"cell": {"a": 8.997, "b": 5.231, "c": 9.494, "beta": 113.98}, "sites": [["Rb", "2e", 0.0582, 0.25, 0.2127], ["Rb", "2e", 0.3207, 0.25, 0.9223], ["Rb", "2e", 0.6395, 0.25, 0.4166], ["Au", "2e", 0.0492, 0.25, 0.5594], ["Te", "2e", 0.6718, 0.25, 0.8195]], "relaxed_in": "r²SCAN+rVV10", "starting_structure": "a calculated one from the Alexandria database"}, "values": {"filled_shells": {"Rb 4p": {"electrons_per_atom": 6.0, "centre_eV": -12.22, "lower_mark_eV": -12.5, "upper_mark_eV": -12.1}, "Au 5d": {"electrons_per_atom": 9.9, "centre_eV": -3.29, "lower_mark_eV": -4.2, "upper_mark_eV": -2.5}, "Te 5s": {"electrons_per_atom": 1.8, "centre_eV": -10.0, "lower_mark_eV": -10.6, "upper_mark_eV": -9.9}, "Te 5p": {"electrons_per_atom": 5.3, "centre_eV": -1.66, "lower_mark_eV": -2.0, "upper_mark_eV": -1.4}}, "shares_within_0.3_eV_of_the_valence_band_top_percent": {"Te 5p": 9, "Au 5d": 9, "Te 5s": 1, "the rest": 82}, "shares_within_0.3_eV_of_the_conduction_band_bottom_percent": {"Te 5p": 7, "Te 5s": 6, "the rest": 87}, "shares_of_the_highest_filled_state_percent": {"Te 5p": 14, "Au 5d": 5, "the rest": 81}, "shares_of_the_lowest_empty_state_percent": {"Te 5s": 9, "Te 5p": 7, "the rest": 84}}, "ground_state": {"method": "r²SCAN+rVV10", "program": "our DFT code", "energy_above_hull_meV_per_atom": 17, "magnetic_order": "none"}, "notes_on_the_results": {"notes": ["The highest energy at which Rb 4p holds most of the states is −12.04 eV, and the next band begins 1.90 eV above that.", "The rest of the states lies in shells that aren't named, such as most elements' outer s, or in no orbital, as between the atoms. At the valence-band top and conduction-band bottom it is so large that the named shells are a poor description. Most metals' empty p shells aren't projected on, so their neighbours' counts and shares take in part of that weight."]}, "run_times": {"this_property": ["Our DFT code, r²SCAN+rVV10 single point with density of states (10 atoms, 96 k-points, 539-point k-mesh for the density of states): 40 s on 16 vCPUs (Intel Xeon)."]}}